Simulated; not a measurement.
{"formula": "Mg2IrZn6", "space_group": "P4_2/mnm", "property": "relaxed structure and formation energy", "method": {"name": "r²SCAN", "program": "dft", "known_error": "On alloys and other crystals with few anions or none in our tests, it missed measured formation enthalpies by 0.05 eV per atom and volumes by 1.5% on average. Its competing phases and elements may have used any of our builds. Put on one zero, their energies agreed within 0.13 meV per atom in nine of ten, but about one magnetic run in fifty ended in another state."}, "notes": ["A learned potential took the relaxation's first steps, and DFT finished it. No distortion of lower symmetry was looked for, except any that an order of spins or orbitals brings, so the crystal may be unstable against one.", "The values with spin–orbit coupling rest on a further run, with no atom moved. All the others leave it out.", "The hull is built from a list of measured and predicted phases of these elements, in the same method. Most of those were relaxed by a learned potential and then loosely by DFT, which in a few left the potential's cell as it was.", "In our tests the cohesive energies of 22 transition metals missed by 0.4 eV per atom on average, and a compound carries its elements' errors in proportion.", "The states at the Fermi level are averaged over about 0.1 eV.", "A label such as Zn1 counts that element's sites, in the structure's order.", "The formation energy is relative to hcp Mg, fcc Ir and hcp Zn.", "Our list of phases has no other structure of this formula, so none was compared."], "structure": {"cell": {"a": 8.264, "c": 3.878}, "sites": [["Mg", "4f", 0.3378, 0.3378, 0], ["Ir", "2a", 0, 0, 0], ["Zn", "4g", 0.3363, 0.6637, 0], ["Zn", "8i", 0.0045, 0.664, 0]], "relaxed_in": "r²SCAN", "before_relaxation": {"source": "a calculated one from the Alexandria database", "space_group": "P4_2/mnm", "cell": {"a": 8.441, "c": 3.881}, "sites": [["Mg", "4f", 0.3378, 0.3378, 0], ["Ir", "2a", 0, 0, 0], ["Zn", "4g", 0.3378, 0.6622, 0], ["Zn", "8i", 0.0032, 0.664, 0]]}}, "values": {"formation_energy_eV_per_atom": -0.148, "energy_above_hull_meV_per_atom": 118, "cohesive_energy_eV_per_atom": 2.3, "band_gap_eV": 0.0, "states_at_fermi_level_per_eV_per_atom": 0.25, "unenhanced_sommerfeld_coefficient_mJ_per_K2_per_mol_of_atoms": 0.6, "density_g_per_cm3": 7.94, "volume_Å3_per_atom": 14.71, "magnetic_order": "none", "formation_energy_with_spin_orbit_eV_per_atom": -0.143, "band_gap_with_spin_orbit_eV": 0.0, "states_at_fermi_level_with_spin_orbit_per_eV_per_atom": 0.25, "dimensions_of_bonding": 3, "is_polar": false, "nearest_neighbours_Å": {"Mg–Zn": 2.69, "Mg–Ir": 2.71, "Zn–Zn": 2.71}, "neighbours": {"Mg": "10 Zn at 2.69 to 2.83 Å and 2 Ir at 2.71 Å [cuboctahedron]", "Ir": "4 Mg at 2.71 Å and 8 Zn (4 at 2.72 and 4 at 2.78 Å) [cuboctahedron]", "Zn1": "4 Mg (2 at 2.69 and 2 at 2.81 Å), 2 Ir at 2.72 Å and 6 Zn (2 at 2.74 and 4 at 2.78 Å) [cuboctahedron]", "Zn2": "8 Zn at 2.71 to 2.78 Å, 3 Mg (2 at 2.74 and 1 at 2.83 Å) and 1 Ir at 2.78 Å [cuboctahedron]"}, "shortest_distances_of_other_pairs_Å": {"Mg–Mg": 3.79, "Ir–Ir": 3.88}, "lowest_mixture_of_other_formulas": [{"formula": "Mg2IrZn3", "space_group": "R-3m", "share_of_atoms": 0.524, "formation_energy_eV_per_atom": -0.386, "structure_is_from": "Alexandria"}, {"formula": "IrZn13", "space_group": "C2/m", "share_of_atoms": 0.333, "formation_energy_eV_per_atom": -0.122, "structure_is_by_analogy": true}, {"formula": "MgZn2", "space_group": "P6_3/mmc", "share_of_atoms": 0.143, "formation_energy_eV_per_atom": -0.165, "structure_is_from": "the Materials Project"}], "energy_above_that_mixture_meV_per_atom": 118}, "notes_on_the_results": {"notes": ["No lower state came from starting with parallel or opposed spins."]}, "run_times": {"relaxation_and_ground_state": ["The learned potential PET-MAD, first guess at the structure, which DFT may not use (18 atoms): 12 s on 4 vCPUs (AMD EPYC).", "r²SCAN single point, 8 runs (18 atoms): from 23 s (126 k-points, light settings) to 55 s (126 k-points, spin-polarised, light settings) on 4 vCPUs (Intel Xeon), summing to 4.5 min.", "r²SCAN single point, 3 runs (spin-polarised, light settings): from 10 s (18 atoms, 126 k-points) to 39 s (36 atoms, 72 k-points) on 16 vCPUs (Intel Xeon), summing to 77 s.", "r²SCAN relaxation, 2 runs (18 atoms): 21 s (160 k-points, 5 steps) and 35 s (350 k-points, 6 steps) on 16 vCPUs (Intel Xeon).", "r²SCAN single point with band energies (18 atoms, 160 k-points, bands at 109 k-points): 11 s on 16 vCPUs (AMD EPYC).", "r²SCAN single point with density of states (18 atoms, 64 k-points, 512-point k-mesh for the density of states): 21 s on 16 vCPUs (Intel Xeon).", "r²SCAN+SOC single point with density of states (18 atoms, 64 k-points, 512-point k-mesh for the density of states): 44 s on 16 vCPUs (Intel Xeon).", "Together these used 75 vCPU-minutes."]}}